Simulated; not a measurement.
{"formula": "La4CoBi", "space_group": "C2/c", "property": "optical response and colour of a metal", "method": {"name": "r²SCAN", "program": "dft", "known_error": "In our tests on 21 metals, its reflectance near 633 nm missed the measured one by 4 percentage points in the median, but by 19 to 28 in copper, TiN and AuAl₂, and in an earlier test by 38 in VN."}, "notes": ["The spectrum is that of independent particles, without local fields or spin–orbit coupling. The free electrons' damping isn't calculated, but taken as 0.1 eV. The transitions between bands are smeared by 0.1 eV, and their lifetimes, which would smooth peaks and dips, are left out.", "A reflectance is a flat surface's at normal incidence, and the colour is that of its mirror reflection in daylight. They and ε are means over polarisations. The film is free-standing and has that mean ε, and the sunlight is AM1.5G. The sphere is far smaller than the wavelength, and a value for a range is a mean over photon energy. The dip is the lowest clear local minimum from 390 to 750 nm, and its place is only rough.", "r²SCAN misplaces the f levels of La, so the transitions from or to them are unreliable.", "The lowest plasmon is taken as the first energy at which ε₁ rises through zero with an ε₂ under 2, or under 5 if that zero is sharp. The strongest peak of energy loss can lie far higher. Over 8 eV ε₁ often grazes zero, so the plasmon can be many eV wide, and another zero could have counted. Its energy hasn't been tested against measurement.", "The remaining notes are on the crystal's structure and ground state.", "r²SCAN puts the magnetic metals Cr, Fe and Co too low in energy beside many of their compounds, so one that has been made can seem unstable, most of all where that element is among its competing phases."], "values": {"unscreened_plasma_energy_of_free_electrons_eV": 1.98, "least_unscreened_plasma_energy_over_polarisations_eV": 1.44, "polarisation_of_plasmon_and_onset": "in the direction in which the crystal conducts best", "lowest_plasmon_eV": 11.14, "interband_onset_eV": null, "reflectance_percent": {"450 nm": 49, "550 nm": 49, "633 nm": 52, "650 nm": 52}, "permittivity_at_633_nm": {"ε1": 2.3, "ε2": 19}, "dip_in_reflectance": {"wavelength_nm": 460, "reflectance_percent": 49}, "interband_ε2": {"0.5 eV": 53, "0.75 eV": 40, "1 eV": 34, "1.25 eV": 27, "1.5 eV": 21, "2 eV": 19, "3 eV": 15, "5 eV": 6.2}, "colour_CIELAB": {"L*": 76, "a*": 1, "b*": 1, "C*": 1}, "sunlight_absorbed_by_an_opaque_piece_percent": 46, "daylight_through_a_10_nm_film_percent": 25, "width_of_hyperbolic_range_eV": 0.0, "absorption_of_a_small_sphere_in_water_um2_per_um3": {"400 to 700 nm": 15, "700 to 1350 nm": 5.5}, "mean_interband_ε2_from_800_to_2500_nm": 34}, "structure": {"cell": {"a": 15.307, "b": 6.186, "c": 8.322, "beta": 106.36}, "sites": [["La", "8f", 0.0871, 0.1463, 0.9379], ["La", "8f", 0.1813, 0.3879, 0.6452], ["Co", "4c", 0.25, 0.25, 0], ["Bi", "4e", 0, 0.3509, 0.25]], "relaxed_in": "r²SCAN", "starting_structure": "a calculated one from the Alexandria database"}, "ground_state": {"method": "r²SCAN", "program": "dft", "energy_above_hull_meV_per_atom": 96, "magnetic_order": "none"}, "notes_on_the_results": {"notes": ["The free electrons' plasma energy is 1.98 eV (2.4 at 6° from a, 2.0 along b and 1.4 nearly perpendicular to the ab plane). The plasmon is given for light polarised in the direction in which the crystal conducts best. That polarisation's ε₁ first rises through zero at 1.63 eV, but with an ε₂ of 20 that is too damped to count as a plasmon. The lowest zero that is sharp, or has little loss, is the plasmon at 11.14 eV.", "For light polarised in the direction in which the crystal conducts best, the ε₂ of the transitions between bands is already over 1 at 0.3 eV, the lowest energy that is looked at, so no onset is given. A clear window, in which it stays under 1 just above the plasmon, is looked for only where the plasmon lies under 5 eV.", "At 633 nm, by axis, ε is −0.17 + 19i at 12° from a, −0.09 + 17i along b and 7.1 + 21i at 28° from c. Depending on the polarisation, the reflectance runs from 50 to 53%, a contrast of 3 points.", "The absorption of a small sphere of it in water has no strong, clear peak between 0.5 and 5 eV, but rises to 88 μm² per μm³ by 5 eV. The sphere's plasmon needs ε₁ near −3.5 and a small ε₂.", "From 0.3 eV, the lowest energy that is looked at, to 1.81 eV, ε₁ is negative for one polarisation and positive for another, and that is the widest of several such stretches. But to count as hyperbolic it has to be larger in size than ε₂ in both, and no such range is 0.05 eV wide. Within that stretch it comes nearest at 0.96 eV, where ε is −8.2 + 38i along a and 16 + 30i perpendicular to the ab plane."]}, "run_times": {"this_property": ["r²SCAN single point with independent-particle optics (12 atoms, 200 k-points, 100-point k-mesh for the optics, 285 bands, k·p interpolation between the k-points): 2.8 min on 16 vCPUs (Intel Xeon)."]}}